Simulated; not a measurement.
{"formula": "K(HF)2(AsF6)", "space_group": "C2/m", "property": "electric field gradients and quadrupole couplings", "method": {"name": "r²SCAN", "program": "dft", "known_error": "In our tests on 74 crystals, 83 quadrupole couplings of various elements lay typically 10% from the measured ones, and within 25% four times in five, though small ones can be far off."}, "notes": ["The gradients are for atoms at rest. Vzz is the tensor's principal value of largest size. A coupling is the size of eQVzz/h, for the isotope's tabulated quadrupole moment Q (Stone, IAEA, INDC(NDS)-0833, 2021). A site's number counts its element's sites in the structure's order.", "Our tests had no ²H.", "The remaining notes are on the crystal's structure and ground state.", "The gap of a halide in r²SCAN is typically 25 to 35% too narrow, by our tests."], "caution": "Some of these results are doubtful; see the notes after them.", "structure": {"cell": {"a": 8.452, "b": 5.325, "c": 7.423, "beta": 100.46}, "sites": [["K", "2a", 0, 0, 0], ["As", "2c", 0, 0, 0.5], ["H", "4i", 0.2975, 0, 0.7681], ["F", "4i", 0.2103, 0, 0.5473], ["F", "4i", 0.315, 0, 0.8978], ["F", "8j", 0.0012, 0.2278, 0.333]], "relaxed_in": "r²SCAN", "starting_structure": "a calculated one from the Alexandria database"}, "values": {"sites": {"K": {"Vzz_1e21_V_per_m2": -1.66, "asymmetry": 0.62, "isotope": "39K", "quadrupole_coupling_size_MHz": 2.42, "highest_NQR_line_MHz": 1.29}, "As": {"Vzz_1e21_V_per_m2": 1.69, "asymmetry": 0.83, "Vzz_axis": "along a (towards a neighbouring F)", "isotope": "75As", "quadrupole_coupling_size_MHz": 12.7, "highest_NQR_line_MHz": 7.03}, "H": {"Vzz_1e21_V_per_m2": 3.76, "asymmetry": 0.0, "isotope": "2H", "quadrupole_coupling_size_MHz": 0.26, "highest_NQR_line_MHz": 0.195}, "F1": {"Vzz_1e21_V_per_m2": 18.8, "asymmetry": 0.22}, "F2": {"Vzz_1e21_V_per_m2": 22.1, "asymmetry": 0.02}, "F3": {"Vzz_1e21_V_per_m2": 19.6, "asymmetry": 0.01}}}, "ground_state": {"method": "r²SCAN", "program": "dft", "energy_above_hull_meV_per_atom": 31, "magnetic_order": "none"}, "notes_on_the_results": {"notes": ["By Löwdin's projections, As's p orbital along the axis of Vzz holds 0.56 electrons, and the two across it 0.56 each on average. These counts move charge from anions to cations, so they compare only between sites with like neighbours, and to about 0.03 electron. In our tests an imbalance of under 0.2 electron followed the gradient poorly.", "Where the asymmetry is near 1, Vzz's sign and axis say little.", "The remaining notes are on the crystal's structure and ground state.", "The crystal's relaxation began in space group P-1 with 12 atoms in the primitive cell, and ended within 0.03 Å of the higher symmetry of space group C2/m."]}, "run_times": {"this_property": ["r²SCAN single point with electric field gradients (12 atoms, 256 k-points): 10 s on 16 vCPUs (Intel Xeon).", "r²SCAN single point (12 atoms, 256 k-points): 11 s on 16 vCPUs (Intel Xeon).", "Together these used 5.6 vCPU-minutes."]}}